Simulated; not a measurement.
{"material": "amorphous SiO₂/largely crystalline HfO₂ with an oxide layer of 50% Dy and 50% In, at 3.6×10¹⁴ cations/cm²", "family": "thinner and thicker dipole layers between amorphous silica and largely crystalline hafnia", "design": {"dopant": "Dy", "codopant": "In", "share": 50, "cations": 4}, "added_cations_1e14_per_cm2": {"Dy": 1.81, "In": 1.81}, "method": "Learned potentials made this structure. NEP89 quenched the two films, and PET-MAD relaxed them, and then, with every mass set to 25 u, melted the middle of the stack at 5000 K, held it at 3200 K for 4.5 ps, cooled it to 1400 K in 9 ps and then to 100 K, and relaxed it. r²SCAN in our DFT code at 500 eV (PAW, Γ point, dipole correction) then relaxed it for up to 12 steps, towards 0.12 eV/Å. Atoms tagged 0 stayed where the potentials put them, and those tagged 2 moved as one body. The undoped stacks' and crystalline oxides' values were calculated beforehand in our DFT code, with the same PAW files. A threshold shift is the vacuum step of a blank, which is the same stack with a layer of HfO₂, less this stack's. The learned potential is poor for open 4f shells, so it melted Y in place of Dy, and only the DFT relaxation tells the two apart. There Dy is trivalent, with its 4f electrons held in the core, so their levels are left out of the gap. The blank's layer has as many cations as this one. What HSE06 adds to the blank is taken from a blank with eight. No cell was tested for whether bonds still join the silica to the hafnia.", "check_against_measurements": "At this dose the method failed its check. With La, Al and Y, mean shifts from the blank were 0.165 V off, where predicting no shift gives 0.166, though the three came out in the measured order. From the stack with no layer, which wasn't the check's zero, they were 0.05 V off. The measured values were interpolated or scaled from other doses, and the other elements and quantities are unchecked at this one. Measured with Dy alone, in other stacks: about −0.25 V from a 1 nm cap, of which an unknown share reached the interface (Van Elshocht et al., Journal of Vacuum Science and Technology B 27, 209, 2009). No measured shift was compared for In.", "limits": "There is no silicon channel, gate metal or fixed charge, and the layer was put at the interface by hand. The potentials have no explicit long-range electrostatics. PET-MAD's energies favour large dipoles more than r²SCAN's do, so it probably exaggerates differences between layers. The slab's free faces can set its gap. The melt's height is fixed by an assumed volume for each oxide, which the added thickness mostly repeats.", "note": "This is one small glass. Its step scatters from glass to glass by 0.6 to 1.2 V, depending on the layer, so only the mean of many is a prediction. A state's shares are as our DFT code divides it among the atoms, and another division would give other shares.", "caution": "Some of these results are doubtful; see the notes after them.", "zero_of_the_shifts": "The blank only adds HfO₂ to HfO₂, which should shift nothing, yet its vacuum step lies 0.21 ± 0.05 V from that of the stack with no layer, for an unknown cause. So the zero of these shifts is unsure by about that much, and those from the blank were mostly more negative than the measured ones. This layer's mean shift is negative from the blank and positive from the stack with no layer, so the calculation doesn't show which way it moves a threshold.", "threshold_shift_of_all_cells_V": {"mean": -0.118, "standard_error": 0.064, "cells": 128, "mean_from_the_stack_with_no_layer": 0.095}, "r2SCAN": {"vacuum_step_hafnia_less_silica_eV": -0.886, "slab_gap_eV": 3.429, "highest_filled_state_shares": {"Si": 0.01, "O": 0.95, "Hf": 0.03, "In": 0.01, "Dy": 0.01}, "lowest_empty_state_shares": {"Si": 0.02, "O": 0.5, "Hf": 0.1, "In": 0.37, "Dy": 0.01}, "threshold_shift_V": -0.435, "largest_force_left_eV_per_angstrom": 0.114, "dopants": {"Dy": {"effective_coordination_number": 5.41, "oxygen_bond_angstrom": 2.26, "share_of_its_oxygens_on_Si": 0.3, "share_of_its_oxygens_on_Hf": 0.8}, "In": {"effective_coordination_number": 4.67, "oxygen_bond_angstrom": 2.127, "share_of_its_oxygens_on_Si": 0.25, "share_of_its_oxygens_on_Hf": 0.88}}, "Si_O_Si_bridges": 44, "oxygens_on_one_Si": 8, "O_O_bonds": 0}, "structure_from_the_learned_potentials": {"cell_angstrom": [10.5, 10.5, 28.0], "elements": "Si Si O O O O Si Si O Si Si Si O O Si O O O O O Si Si Si O Si Si O O Si Si O Si O O O O O Si Si O O O O O O O O O O O Si O Si O O O Si O O O Si O O O O O O O O Si Si O O O O O Hf Hf Hf O O O Hf O O O O O Hf O Hf O Hf O O O O Hf O O Hf O Hf Hf Hf O O Hf Hf O Hf O O O O O Hf O O O O O Hf Hf Hf O Hf O Hf O O O O O O Hf O O O O O Hf O Hf O In O Dy Dy O O In O O", "tags": "1110111010001000001010101001111100010000111001100100101001011110011001011121111112121222212121211222122211121122221211122121211222111122222211211111111111", "positions_angstrom": [[9.52, 10.376, 13.613], [8.232, 0.962, 9.276], [1.979, 5.77, 9.678], [2.651, 1.291, 7.292], [10.029, 1.255, 14.306], [5.886, 9.108, 12.363], [4.332, 8.407, 12.45], [8.625, 1.405, 6.183], [7.509, 8.28, 10.404], [2.862, 2.906, 7.223], [1.826, 6.92, 8.576], [10.411, 3.842, 6.133], [4.712, 6.854, 12.29], [6.499, 3.457, 7.456], [7.624, 4.631, 7.5], [4.256, 3.054, 6.301], [7.015, 5.874, 6.676], [8.949, 10.359, 5.76], [4.33, 1.088, 14.386], [7.37, 8.236, 5.635], [0.225, 0.43, 11.095], [3.783, 0.12, 7.33], [2.814, 4.425, 9.991], [3.461, 9.398, 6.299], [7.523, 8.625, 12.02], [7.291, 8.768, 8.841], [8.755, 1.414, 7.826], [6.315, 2.079, 12.559], [0.369, 3.48, 11.475], [8.178, 3.909, 10.29], [0.092, 1.92, 11.706], [4.286, 5.311, 12.309], [2.096, 7.242, 5.43], [6.136, 8.044, 7.951], [7.091, 1.838, 5.697], [1.867, 3.21, 14.572], [9.135, 4.276, 7.046], [0.604, 6.722, 5.917], [6.324, 7.329, 6.487], [3.176, 3.6, 8.681], [7.485, 0.94, 14.969], [0.071, 9.969, 12.406], [7.79, 2.345, 9.999], [7.843, 4.937, 9.064], [9.776, 2.42, 5.551], [7.497, 4.299, 11.705], [1.637, 8.345, 9.329], [1.421, 3.504, 6.716], [3.222, 7.095, 7.752], [9.792, 4.06, 10.441], [3.409, 7.758, 6.274], [8.639, 8.682, 7.882], [6.69, 3.59, 12.943], [4.869, 7.239, 5.765], [3.532, 8.909, 11.135], [10.0, 7.893, 5.652], [8.78, 8.806, 6.233], [1.66, 0.17, 10.391], [7.026, 10.352, 9.089], [5.311, 4.442, 13.168], [1.592, 4.634, 13.841], [2.854, 5.168, 13.019], [1.872, 3.516, 10.916], [5.224, 0.85, 7.105], [3.758, 9.966, 8.791], [0.316, 4.387, 12.84], [4.173, 4.776, 10.782], [0.204, 5.249, 5.296], [0.657, 6.54, 7.534], [2.663, 9.48, 9.906], [5.748, 2.313, 6.584], [9.475, 0.256, 10.071], [9.167, 3.143, 16.606], [5.873, 9.458, 15.11], [7.841, 2.479, 22.698], [8.308, 7.527, 12.838], [7.359, 6.128, 17.404], [4.977, 3.966, 18.378], [4.835, 7.898, 18.546], [3.34, 7.078, 17.602], [10.474, 0.876, 17.369], [2.591, 5.983, 22.692], [10.403, 7.825, 18.512], [10.283, 2.482, 22.641], [9.47, 9.26, 14.781], [7.843, 5.977, 22.693], [2.584, 9.482, 22.696], [10.236, 7.734, 20.684], [8.988, 7.731, 22.271], [0.569, 7.406, 16.719], [6.401, 9.478, 21.171], [1.064, 2.458, 19.12], [8.988, 0.728, 22.273], [1.055, 5.912, 18.928], [7.514, 4.225, 20.882], [6.194, 2.561, 19.145], [6.254, 7.798, 17.217], [3.735, 0.73, 22.271], [4.987, 0.729, 20.686], [7.516, 0.726, 20.885], [0.345, 2.23, 15.844], [4.987, 7.728, 20.684], [3.735, 7.732, 22.268], [3.737, 4.231, 22.273], [9.072, 0.716, 18.769], [6.015, 9.532, 19.142], [0.898, 4.013, 16.985], [1.151, 5.984, 21.165], [6.13, 0.427, 13.649], [6.548, 4.371, 17.047], [6.401, 5.978, 21.17], [7.515, 7.73, 20.883], [4.987, 4.229, 20.688], [10.238, 0.73, 20.685], [1.14, 9.496, 19.028], [10.284, 5.983, 22.638], [1.905, 5.827, 16.992], [8.064, 10.138, 12.688], [2.182, 1.25, 16.33], [2.265, 7.734, 20.877], [2.266, 0.733, 20.88], [3.667, 2.014, 18.644], [6.4, 2.476, 21.171], [7.323, 2.605, 16.094], [1.148, 9.483, 21.166], [8.274, 6.968, 15.876], [5.369, 0.84, 18.445], [10.279, 9.483, 22.641], [1.152, 2.482, 21.168], [2.59, 2.482, 22.697], [7.411, 0.767, 17.58], [5.797, 5.949, 18.961], [9.019, 5.893, 18.456], [3.892, 9.937, 17.615], [5.026, 9.478, 22.639], [8.988, 4.227, 22.269], [5.032, 2.478, 22.645], [5.034, 5.982, 22.644], [7.836, 9.479, 22.704], [2.266, 4.232, 20.882], [3.602, 4.405, 16.907], [10.092, 4.035, 18.557], [10.238, 4.228, 20.683], [2.007, 0.855, 18.322], [5.355, 2.186, 16.744], [3.633, 2.653, 15.642], [7.407, 3.65, 14.385], [9.791, 7.123, 14.503], [7.678, 9.327, 16.256], [1.195, 5.788, 14.889], [8.857, 2.605, 19.127], [3.872, 9.811, 15.501], [8.911, 9.091, 18.255], [3.493, 8.774, 13.759]]}, "structure_after_r2SCAN": {"cell_angstrom": [10.5, 10.5, 28.0], "elements": "Si Si O O O O Si Si O Si Si Si O O Si O O O O O Si Si Si O Si Si O O Si Si O Si O O O O O Si Si O O O O O O O O O O O Si O Si O O O Si O O O Si O O O O O O O O Si Si O O O O O Hf Hf Hf O O O Hf O O O O O Hf O Hf O Hf O O O O Hf O O Hf O Hf Hf Hf O O Hf Hf O Hf O O O O O Hf O O O O O Hf Hf Hf O Hf O Hf O O O O O O Hf O O O O O Hf O Hf O In O Dy Dy O O In O O", "tags": "1110111010001000001010101001111100010000111001100100101001011110011001011121111112121222212121211222122211121122221211122121211222111122222211211111111111", "positions_angstrom": [[9.419, 10.212, 13.53], [8.234, 0.948, 9.269], [1.996, 5.781, 9.689], [2.651, 1.291, 7.292], [9.9, 1.106, 14.191], [5.813, 8.956, 12.312], [4.259, 8.256, 12.397], [8.625, 1.405, 6.183], [7.478, 8.207, 10.362], [2.862, 2.906, 7.223], [1.826, 6.92, 8.576], [10.411, 3.842, 6.133], [4.693, 6.714, 12.31], [6.499, 3.457, 7.456], [7.624, 4.631, 7.5], [4.256, 3.054, 6.301], [7.015, 5.874, 6.676], [8.949, 10.359, 5.76], [4.199, 0.96, 14.173], [7.37, 8.236, 5.635], [0.218, 0.362, 11.08], [3.783, 0.12, 7.33], [2.787, 4.405, 9.989], [3.461, 9.398, 6.299], [7.447, 8.481, 11.976], [7.291, 8.768, 8.841], [8.755, 1.414, 7.826], [6.236, 1.93, 12.449], [0.318, 3.401, 11.417], [8.121, 3.872, 10.273], [0.085, 1.847, 11.695], [4.251, 5.18, 12.319], [2.096, 7.242, 5.43], [6.136, 8.044, 7.951], [7.091, 1.838, 5.697], [1.768, 3.035, 14.42], [9.135, 4.276, 7.046], [0.604, 6.722, 5.917], [6.324, 7.329, 6.487], [3.176, 3.6, 8.681], [7.391, 0.716, 14.84], [0.006, 9.85, 12.338], [7.736, 2.316, 9.964], [7.843, 4.937, 9.064], [9.776, 2.42, 5.551], [7.407, 4.216, 11.682], [1.598, 8.359, 9.276], [1.421, 3.504, 6.716], [3.222, 7.095, 7.752], [9.734, 3.978, 10.4], [3.409, 7.758, 6.274], [8.639, 8.682, 7.882], [6.616, 3.425, 12.887], [4.869, 7.239, 5.765], [3.525, 8.746, 11.043], [10.0, 7.893, 5.652], [8.78, 8.806, 6.233], [1.681, 0.125, 10.425], [7.026, 10.352, 9.089], [5.238, 4.268, 13.177], [1.523, 4.494, 13.758], [2.796, 5.058, 12.979], [1.811, 3.473, 10.846], [5.224, 0.85, 7.105], [3.758, 9.966, 8.791], [0.24, 4.325, 12.764], [4.156, 4.677, 10.786], [0.204, 5.249, 5.296], [0.657, 6.54, 7.534], [2.658, 9.442, 9.884], [5.748, 2.313, 6.584], [9.488, 0.234, 10.025], [9.086, 2.909, 16.474], [5.667, 9.366, 15.06], [7.682, 2.214, 22.533], [8.204, 7.361, 12.782], [7.21, 5.883, 17.238], [4.85, 3.721, 18.249], [4.704, 7.665, 18.381], [3.194, 6.861, 17.463], [10.392, 0.631, 17.177], [2.432, 5.718, 22.527], [10.218, 7.571, 18.368], [10.124, 2.217, 22.476], [9.374, 9.087, 14.688], [7.684, 5.712, 22.528], [2.425, 9.218, 22.531], [10.077, 7.469, 20.52], [8.828, 7.466, 22.106], [0.408, 7.18, 16.588], [6.242, 9.214, 21.006], [0.903, 2.176, 18.952], [8.829, 0.463, 22.108], [0.905, 5.676, 18.789], [7.355, 3.96, 20.717], [6.056, 2.303, 18.979], [6.095, 7.538, 17.031], [3.576, 0.465, 22.106], [4.828, 0.464, 20.522], [7.357, 0.461, 20.72], [0.276, 2.029, 15.71], [4.828, 7.463, 20.519], [3.576, 7.467, 22.103], [3.578, 3.966, 22.108], [9.002, 0.467, 18.598], [5.896, 9.277, 18.969], [0.8, 3.779, 16.856], [0.992, 5.719, 21.0], [6.01, 0.278, 13.54], [6.428, 4.109, 16.91], [6.242, 5.713, 21.005], [7.356, 7.465, 20.718], [4.828, 3.964, 20.523], [10.079, 0.465, 20.52], [0.963, 9.247, 18.872], [10.125, 5.718, 22.473], [1.774, 5.61, 16.886], [7.988, 9.979, 12.598], [2.125, 1.019, 16.151], [2.106, 7.469, 20.712], [2.107, 0.468, 20.715], [3.535, 1.77, 18.487], [6.241, 2.211, 21.006], [7.232, 2.35, 16.018], [0.989, 9.218, 21.001], [8.15, 6.758, 15.741], [5.242, 0.585, 18.28], [10.12, 9.218, 22.476], [0.992, 2.217, 21.003], [2.431, 2.218, 22.532], [7.301, 0.524, 17.434], [5.667, 5.7, 18.802], [8.868, 5.65, 18.296], [3.723, 9.696, 17.51], [4.867, 9.214, 22.474], [8.829, 3.962, 22.104], [4.873, 2.214, 22.48], [4.874, 5.718, 22.479], [7.677, 9.214, 22.539], [2.107, 3.967, 20.717], [3.487, 4.188, 16.786], [9.943, 3.778, 18.397], [10.078, 3.963, 20.518], [1.898, 0.591, 18.167], [5.235, 1.912, 16.579], [3.558, 2.496, 15.46], [7.348, 3.417, 14.315], [9.709, 6.954, 14.424], [7.515, 9.093, 16.126], [1.118, 5.616, 14.823], [8.7, 2.346, 18.942], [3.658, 9.736, 15.365], [8.75, 8.853, 18.097], [3.352, 8.628, 13.651]]}, "notes_on_the_results": {"known_limit": "Where our DFT code holds a lanthanide's 4f shell in the core, it uses pslibrary's PAW files with an added f projector. That projector was set by agreement with VASP, so a repeat in VASP isn't wholly independent. "}, "run_times": ["melt and quench of 2 cells with the learned potential PET-MAD, 64 runs (154 atoms): 1,740 to 5,097 s each on 4 vCPUs (AMD EPYC, Intel Xeon).", "r²SCAN relaxation in our DFT code, 128 runs (154 atoms): 79 to 1,364 s each on 16 vCPUs (AMD EPYC, Intel Xeon).", "HSE06 single point in our DFT code, 4 runs (154 atoms): 399 to 471 s each on 16 vCPUs (AMD EPYC)."]}